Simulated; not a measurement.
{"formula": "SbOF", "space_group": "Pnma", "property": "point defect", "of": {"defect": "N on O's site"}, "method": {"name": "HSE06 supercell at one k-point, with the atoms held where r²SCAN+rVV10 left them after a search in PBEsol, and corrected for its size", "program": "VASP 6.6.1, with our DFT code for the band gap and the permittivities, and pydefect 0.10.1 for the correction", "known_error": "Only two deep acceptors' levels were checked, which were 0.06 and 0.13 eV deeper than measured; it binds localised holes less deeply than our study in r²SCAN, by up to 2 eV in the widest gaps."}, "notes": ["Charges from +3 to −1 were calculated, in a supercell of 48 atoms whose images lie 9.8 Å apart. There, at one mean-value k-point, away from Γ, VASP relaxed 16 defect structures with PBEsol, and then, with r²SCAN+rVV10, the best at each charge that the defect held. A relaxation stops, often at its first step in the second functional, once it is predicted to gain under 4 meV more in the first or 8 meV in the second, and that gain is counted. One that runs out of steps may have up to 50 meV left. The size correction (after Kumagai and Oba) uses a static permittivity of 7 to 44 by axis.", "Only the nearest neighbours are listed, so longer bonds may be left out.", "The remaining notes are on the crystal's structure and ground state.", "The gap in r²SCAN+rVV10 is typically 20 to 30% too narrow, by our tests."], "caution": "Some of these results are doubtful; see the notes after them.", "structure": {"cell": {"a": 8.861, "b": 4.074, "c": 5.36}, "sites": [["Sb", "4c", 0.0718, 0.25, 0.2188], ["O", "4c", 0.4426, 0.25, 0.5891], ["F", "4c", 0.2666, 0.25, 0.0428]], "relaxed_in": "r²SCAN+rVV10", "starting_structure": "a measured one from the Crystallography Open Database"}, "values": {"host_band_gap_eV": 4.18, "stable_charges": [3, 1, 0, -1], "transition_levels": [{"charges": "+3/+1", "above_valence_band_eV": 0.22, "below_conduction_band_eV": 3.97}, {"charges": "+1/0", "above_valence_band_eV": 0.72, "below_conduction_band_eV": 3.46}, {"charges": "0/-1", "above_valence_band_eV": 0.77, "below_conduction_band_eV": 3.42}]}, "ground_state": {"method": "r²SCAN+rVV10", "program": "our DFT code", "energy_above_hull_meV_per_atom": 0, "magnetic_order": "none"}, "notes_on_the_results": {"notes": ["VASP then ran HSE06 on six of the defect's structures and on the perfect cell, with the atoms held. Those are the states that were stable in r²SCAN or might become so, and the hybrid hasn't tested any other charge. The valence-band top is the perfect cell's highest level, moved by r²SCAN's step from its k-point to the true top, and the gap of 4.2 eV is HSE06's by our DFT code. These values leave out spin–orbit coupling, which narrows the ground state's gap by 0.03 eV.", "As the Fermi level rises through the gap, the defect's charge goes from +3 to +1, then 0, then −1. (+3/+1) lies 0.22 eV above the valence-band top and 3.97 eV below the conduction-band bottom. It takes more than one electron at once (negative U), and there the charge +2 lies 0.35 eV higher. (+1/0) lies 0.72 eV above the valence-band top and 3.46 eV below the conduction-band bottom. (0/−1) lies 0.77 eV above the valence-band top and 3.42 eV below the conduction-band bottom.", "Counting from the valence-band top, the study from r²SCAN+rVV10's energies, in the same gap, has (+3/0) unsettled at 0.14 eV; (0/−1) at 1.12 eV. That study's energy at a charge of 0 isn't plain r²SCAN's, whose self-interaction tends to spread a carrier. The trapped hole's energy is taken from its orbital, as calculated in the same structure without that carrier.", "At a charge of −1, it has 3 Sb at 2.01 to 2.06 Å, where O had 3 Sb at 2.01 to 2.16 Å. At a charge of 0, with one unpaired electron and 60% of the atoms' spin on one N, it has 3 Sb at 2.06 to 2.13 Å, where O had 3 Sb at 2.01 to 2.16 Å. At a charge of +1, it has 3 Sb at 1.96 to 2.15 Å, where O had 3 Sb at 2.01 to 2.16 Å, and lies 0.3 Å off the site, and one F atom has moved 2.1 Å off its site. At a charge of +3, it has 3 Sb at 1.99 to 2.09 Å, where O had 3 Sb at 2.01 to 2.16 Å, and lies 0.6 Å off the site, and one F atom has moved 2.7 Å off its site.", "At a charge of +2, HSE06 leaves a force of 0.8 eV/Å, net of any in the perfect cell, on an atom of a localised state that misses being stable by 0.35 eV, so that state might gain up to some tenths of an eV by relaxing. With self-interaction taken out, the study in r²SCAN traps a hole 1.12 eV from the valence-band top, at a charge of 0. Methods can differ by half an eV or more on such a carrier, even on one structure.", "At a charge of +3 at least one starting structure didn't settle, or rearranged the whole cell, and is left out. That near the valence-band top, and at so high a charge, (+3/+1) may not lie in the gap at all, given the error of the correction for the cell's size.", "The charge 0 is stable by only 0.03 eV, which is within this method's error, so it may not be stable at all. In the study in r²SCAN, the last hole at a charge of +3 and +1 is bound hardly more deeply, if at all, than one that traps itself in the perfect crystal, which gains perhaps 0.21 eV with its self-interaction avoided. So it may belong or pass to the host, and those charges may not be stable. HSE06 often makes so wide a gap too narrow, by a few tenths of an eV or, in the widest, by over 2 eV, so levels may lie further from one edge or both than is given, and one just inside the true gap may be missed."]}, "run_times": {"this_property": ["Our DFT code, r²SCAN single point, 2 runs (12 atoms): 7 s (48 k-points) and 9 s (180 k-points) on 4 vCPUs (AMD EPYC).", "Our DFT code, r²SCAN single point with band energies, 4 runs (12 atoms): from 9 s (48 k-points, bands at 6 k-points) to 19 s (48 k-points, bands at 84 k-points) on 4 vCPUs (AMD EPYC), summing to 52 s.", "Our DFT code, HSE06 single point with band energies (12 atoms, 32 k-points, bands at 3 k-points): 36 s on 16 vCPUs (AMD EPYC).", "Our DFT code, r²SCAN DFPT Γ-point phonons, permittivity and Born charges with their ground state (12 atoms, 48 k-points, further k-points of its own for the field's response): 24 s on 16 vCPUs (AMD EPYC).", "pydefect, finite-size charge corrections, 31 runs: 2 to 4 s each on 4 vCPUs, summing to 76 s.", "Its runs, timed or not, include those on the perfect crystal, and the semilocal search for the defect's structures."]}}